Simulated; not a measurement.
{"series": "Guests put into the same voids of amorphous W₄N, in which only the guest changes", "guest": "Ag", "host": "amorphous W₄N", "what": "One extra Ag atom, put in turn into each cell's roomiest void and the roomiest that lies 4.5 Å or more from that, and the lowest way that was found out of the place in which it comes to rest. That can be the site of a host atom, which it has pushed away. These are single hops, often uphill or with neighbours moving too, and not a path across the film.", "method": "Plane-wave PAW DFT in our DFT code, in neutral cells at the host's own lattice, with a Gaussian smearing of 0.1 eV and no vibrational terms. r²SCAN relaxed the atoms to about 0.025 eV/Å, and ran climbing-image elastic bands to 0.06, at the one k-point (¼, ¼, ¼) and without the program's default test that a top has only one unstable direction. Its energies are single points with a search for lower electronic states, on a shifted 2×2×2 mesh, with a smooth cutoff centred on 510 eV, and are extrapolated to no smearing. PBEsol and RPBE have the same structures, scaled to the host's volume in that functional, with no relaxation or search of their own, so a very low barrier can come out negative. They start from r²SCAN's state, or for a foreign guest from V to Ni afresh, with a moment on it.", "search": "The learned potential PET-MAD-S 1.6 let the guest fall, up to six times, to any lower state that it found within 2 Å or behind a barrier under 0.3 eV. It then pulled it in up to 16 directions until it rested in a well 2 Å or more away, and relaxed up to six of those paths. r²SCAN ran up to four of the lowest. From r²SCAN's start, another learned potential then made bands to up to 32 points around the guest, and r²SCAN ran up to three of the lowest. Where r²SCAN met a lower start, both searches proposed again from there, for up to six rounds in all. r²SCAN's lowest band from the last start that moves the guest 1.8 Å or more is given, with any that ends in a well preferred.", "definitions": "The solution energy is the cell's with the guest, less the host's and that of an atom of the guest's element. Where the host relaxed to a lower state once the guest was taken out, that state is the reference (host_settled_by_eV). The barrier is the path's top over its start, and the top over the element is the sum of those two. Any settling of the glass along the path counts in its top and end. An element's reference is its crystal, relaxed in each functional: face-centred cubic Ag. A rate is (kT/h) exp(−barrier/kT), with that prefactor assumed, for a guest that is already at the start. It ignores the hop back, and so is no rate of diffusion. Neighbours lie within 0.45 Å of the sum of the two covalent radii. Charges and volumes are Bader's, and are null where the program warned of unstable basins at or beside the guest, and for Be, whose charges proved erratic. Moments are Hirshfeld's, and in a host that is otherwise no magnet a small one on the cell alone may be an artefact. atoms_near lists those within 3.6 Å of the guest, by their x, y and z from it in Å. band is at the one k-point, and gives each image's distance of the guest from its start in Å, and its energy in eV. Of the other bands, an unfinished one was usually stopped as too high, so its top is no saddle, and one to no well ends under 0.05 eV below its top. band's_warnings are the program's own codes. estimated_change_at_a_relaxed_volume_eV comes from the pressures and the bulk modulus, and isn't included in any value.", "lab_check": "This missed its check. It rests on three loose measurements of Cu's activation energy, with a mark of 25% on average. The last probably includes the energy of solution, and our mean top over the element is 58% under it. We found no value that we could use for amorphous Ta–N, Ta–Si–N, Ti–Si–N, W–N or a carbide. In 32 scored cases in metallic glasses the same barrier was on average 53% off, and too low in all. So these single hops' barriers and rates shouldn't be taken for those of long-range diffusion. No solution energy was checked.", "known_errors": "Sites differ, so in nitrides and carbides a case's mean solution energy has a standard error of about 0.24 eV (34% of its typical size), and its mean barrier one of 0.23 eV (18%). In other hosts those are 0.16 eV (26%) and 0.18 eV (16%). A missed path leaves a barrier too high, and a missed site leaves a solution energy too high and usually its barrier too low. A settling of the glass that no run exposed counts as binding, and leaves a solution energy too low. The later rounds of the search lowered the first round's top by over 0.1 eV in 161 of 791 voids. In 5% of hops the motion across the top is chiefly the host's, so the barrier of the guest's own step may differ. In 15 cases, a search twice as hard from another seed moved 90 solution energies by a mean of 0.24 eV (31% of their mean size): 22 down and 14 up by over 0.1 eV, and at worst by 2.0. It moved 88 barriers by a mean of 0.29 eV (22% of their mean size): 22 down and 24 up by over 0.1 eV, and at worst by 2.5. It moved those 15 cases' mean barriers by a mean of 0.16 eV (12% of their mean size). Going from the one k-point to the mesh moved 1309 barriers of voids and vacancies by a mean of 0.05 eV (5% of their mean size), and a 3×3×3 mesh then moved 16 voids' barriers by a mean of 0.02 eV (1% of their mean size). VASP's r²SCAN, on the same structures, differed from 23 barriers by a mean of 0.005 eV (0.5% of their mean size). The test of a top's order left 13 voids' barriers unchanged, 12 of them in metallic glasses. Three more, in trial cells of nitrides, gave no comparison, as the repeat found a lower start. No larger cell was tried.", "the_host": {"cells": "3 periodic cells with no surface, chosen from four or five for a low energy and no strong Bragg peak, though so small a cell can be partly ordered or demixed. Learned potentials quenched them from the melt (NEP89, under 1 GPa, at about 200 and 600 K/ps; PET-MAD-S 1.6 at about 1000 K/ps), with springs to keep hot anions from pairing. The learned PET-MAD-S 1.6 annealed each briefly and kept whichever of 550 or more local disturbances, swaps of unlike atoms among them, lowered it, and r²SCAN relaxed it to about zero stress. Such a glass can still settle further, and a deposited film can be more porous, less pure or crystalline.", "atoms_in_a_cell": {"N": 20, "W": 80}, "in_r²SCAN_without_spin": {"density_g_cm3": 17.42, "one_cell's_rough_bulk_modulus_GPa": 300, "states_at_the_Fermi_level_per_eV_and_atom": 0.53, "mean_Bader_charges_e": {"N": -1.56, "W": 0.39}}}, "over_the_voids": {"solution_energy_eV": {"count": 6, "mean": {"r²SCAN": 1.88, "PBEsol": 1.59, "RPBE": 1.83}, "r²SCAN's_range": [3.91], "r²SCAN's_standard_error": 0.52, "methods'_agreement_beyond_0.05_eV": {"on_each_member's_sign": {"agree": 5, "disagree": 1}, "on_each_pair's_order": {"agree": 14, "disagree": 0, "too_close_to_tell": 1}}}, "barrier_eV": {"count": 6, "mean": {"PBEsol": 2.43, "RPBE": 2.33}, "r²SCAN's_range": [0.91], "r²SCAN's_standard_error": 0.5, "methods'_agreement_beyond_0.05_eV": {"on_each_member's_sign": {"agree": 6, "disagree": 0}, "on_each_pair's_order": {"agree": 15, "disagree": 0}}}, "top_over_the_element_eV": {"count": 6, "mean": {"r²SCAN": 4.36, "PBEsol": 4.02, "RPBE": 4.17}, "r²SCAN's_range": [5.4], "r²SCAN's_standard_error": 0.36, "methods'_agreement_beyond_0.05_eV": {"on_each_member's_sign": {"agree": 6, "disagree": 0}, "on_each_pair's_order": {"agree": 14, "disagree": 0, "too_close_to_tell": 1}}}}, "voids": [{"cell": 1, "solution_energy_eV": {"r²SCAN": 2.24, "PBEsol": 2.03, "RPBE": 2.12}, "barrier_eV": {"r²SCAN": 3.16, "PBEsol": 3.04, "RPBE": 2.93}, "top_over_the_element_eV": {"r²SCAN": 5.4, "PBEsol": 5.06, "RPBE": 5.05}, "end_over_start_eV": {"r²SCAN": 1.63, "PBEsol": 1.67, "RPBE": 1.52}, "log10_of_the_hop's_rate_per_s": {"100 °C": {"r²SCAN": -29.8, "PBEsol": -28.1, "RPBE": -26.7, "spread": 3.1}, "400 °C": {"r²SCAN": -10.5, "PBEsol": -9.6, "RPBE": -8.8, "spread": 1.7}}, "in_r²SCAN": {"start's_distance_from_the_void_Å": 0.9, "at_the_start": {"neighbours": {"W": {"count": 11, "shortest_Å": 2.52, "mean_Å": 2.81}}, "charge_e": -0.73, "volume_Å³": 15.5, "moment_μB": 0.0}, "host_atoms_displaced_over_1_Å_at_the_start": {"N": 1}, "rise_in_the_cell's_pressure_on_insertion_GPa": 3.54, "estimated_change_at_a_relaxed_volume_eV": {"solution_energy": -0.2, "barrier": -0.08}, "at_the_top": {"neighbours": {"W": {"count": 11, "shortest_Å": 2.53, "mean_Å": 2.89}}, "charge_e": -0.7, "volume_Å³": 16.1, "moment_μB": 0.0, "atoms_near": "W 1.32 -2.11 0.41; W -0.57 2.48 0.29; W -2.58 0.21 0.09; W -0.71 -2.00 -1.52; W 1.14 1.33 -1.93; W 1.74 0.14 1.99; W -1.09 -0.32 2.78; W -1.81 0.81 -2.35; W -2.19 -2.14 0.93; N 0.11 1.37 2.95; W 2.51 2.40 0.09; W 3.49 -0.22 -0.13; W 2.14 -1.54 -2.33"}, "moving_most_across_the_top": "the guest", "at_the_end": {"neighbours": {"W": {"count": 12, "shortest_Å": 2.61, "mean_Å": 2.86}}, "charge_e": -0.56, "volume_Å³": 15.5, "moment_μB": 0.0}, "jump_Å": 4.2, "neighbours_left_behind": 7, "other_atoms_that_moved_over_1_Å": ["W 2.1", "W 1.2"], "band": [[0.0, 0.0], [0.1, 0.94], [0.2, 0.16], [0.8, 1.74], [2.0, 2.4], [2.5, 2.5], [2.9, 2.97], [3.4, 2.79], [3.9, 2.04], [4.2, 1.76], [4.2, 1.54]], "band's_warnings": ["neb_end_point"], "other_bands'_tops_eV": ["2.97", "3.10", "3.21", "4.35 (unfinished)", "4.50 (unfinished)"], "moved_with_spin": false, "rise_in_the_cell's_pressure_from_start_to_top_GPa": 0.69}}, {"cell": 1, "solution_energy_eV": {"r²SCAN": 2.22, "PBEsol": 1.92, "RPBE": 2.1}, "barrier_eV": {"PBEsol": 2.57, "RPBE": 2.53}, "top_over_the_element_eV": {"PBEsol": 4.49, "RPBE": 4.62}, "end_over_start_eV": {"PBEsol": 0.93, "RPBE": 1.02}, "log10_of_the_hop's_rate_per_s": {"100 °C": {"r²SCAN": -22.4, "PBEsol": -21.8, "RPBE": -21.2, "spread": 1.2}, "400 °C": {"r²SCAN": -6.4, "PBEsol": -6.1, "RPBE": -5.8, "spread": 0.6}}, "in_r²SCAN": {"start's_distance_from_the_void_Å": 4.6, "at_the_start": {"neighbours": {"W": {"count": 11, "shortest_Å": 2.54, "mean_Å": 2.9}}, "charge_e": -0.64, "volume_Å³": 16.4, "moment_μB": 0.0}, "host_atoms_displaced_over_1_Å_at_the_start": {"W": 1}, "rise_in_the_cell's_pressure_on_insertion_GPa": 3.5, "estimated_change_at_a_relaxed_volume_eV": {"solution_energy": -0.19, "barrier": -0.1}, "at_the_top": {"neighbours": {"W": {"count": 10, "shortest_Å": 2.43, "mean_Å": 2.7}}, "charge_e": -0.99, "volume_Å³": 15.2, "moment_μB": 0.0, "atoms_near": "W -0.15 -2.27 -0.84; W -1.48 1.83 0.79; W 1.60 1.80 -0.72; W 2.37 -1.00 0.00; W -0.83 -0.60 2.37; W -1.50 1.32 -1.86; W 1.20 1.25 2.13; W -2.65 -0.81 0.06; W 1.00 -0.33 -2.56; W 0.97 -2.90 1.61"}, "moving_most_across_the_top": "W, 2.6 Å from the guest", "at_the_end": {"neighbours": {"N": {"count": 1, "shortest_Å": 2.44, "mean_Å": 2.44}, "W": {"count": 9, "shortest_Å": 2.48, "mean_Å": 2.74}}, "charge_e": -0.71, "volume_Å³": 16.1, "moment_μB": 0.0}, "jump_Å": 3.84, "neighbours_left_behind": 9, "other_atoms_that_moved_over_1_Å": ["N 2.0", "W 1.9", "W 1.3", "W 1.1"], "band": [[0.0, 0.0], [0.6, 0.3], [1.0, 0.78], [1.5, 1.55], [1.8, 2.29], [2.0, 2.66], [2.2, 2.42], [2.3, 2.36], [2.4, 2.15], [3.1, 1.6], [3.8, 0.96]], "other_bands'_tops_eV": ["2.76", "3.12", "3.30 (unfinished)", "3.44 (unfinished)", "3.48 (unfinished)", "4.55 (unfinished)"], "moved_with_spin": false, "rise_in_the_cell's_pressure_from_start_to_top_GPa": 0.82}}, {"cell": 2, "solution_energy_eV": {"r²SCAN": 3.91, "PBEsol": 3.7, "RPBE": 3.78}, "barrier_eV": {"r²SCAN": 0.91, "PBEsol": 0.95, "RPBE": 0.81}, "top_over_the_element_eV": {"r²SCAN": 4.82, "PBEsol": 4.65, "RPBE": 4.59}, "end_over_start_eV": {"r²SCAN": 0.37, "PBEsol": 0.29, "RPBE": 0.3}, "log10_of_the_hop's_rate_per_s": {"100 °C": {"r²SCAN": 0.6, "PBEsol": 0.1, "RPBE": 2.0, "spread": 1.9}, "400 °C": {"r²SCAN": 6.3, "PBEsol": 6.0, "RPBE": 7.1, "spread": 1.1}}, "host_settled_by_eV": {"r²SCAN": 0.21}, "in_r²SCAN": {"start's_distance_from_the_void_Å": 0.8, "at_the_start": {"neighbours": {"N": {"count": 1, "shortest_Å": 2.55, "mean_Å": 2.55}, "W": {"count": 10, "shortest_Å": 2.43, "mean_Å": 2.81}}, "charge_e": -0.55, "volume_Å³": 15.0, "moment_μB": 0.0}, "host_atoms_displaced_over_1_Å_at_the_start": {"W": 2}, "rise_in_the_cell's_pressure_on_insertion_GPa": 3.99, "estimated_change_at_a_relaxed_volume_eV": {"solution_energy": -0.37, "barrier": -0.08}, "at_the_top": {"neighbours": {"N": {"count": 1, "shortest_Å": 2.23, "mean_Å": 2.23}, "W": {"count": 11, "shortest_Å": 2.4, "mean_Å": 2.92}}, "charge_e": -0.44, "volume_Å³": 15.6, "moment_μB": 0.0}, "moving_most_across_the_top": "the guest", "at_the_end": {"neighbours": {"W": {"count": 10, "shortest_Å": 2.49, "mean_Å": 2.84}}, "charge_e": -0.8, "volume_Å³": 16.7, "moment_μB": 0.0}, "jump_Å": 2.52, "neighbours_left_behind": 7, "other_atoms_that_moved_over_1_Å": ["W 1.0"], "band": [[0.0, 0.0], [0.0, 0.07], [0.2, 0.14], [0.4, 0.44], [0.5, 0.65], [0.9], [1.4, 0.72], [2.0, 0.63], [2.2, 0.49], [2.3, 0.45], [2.5, 0.24]], "other_bands'_tops_eV": ["0.76", "0.77", "1.15 (unfinished)", "1.24 (unfinished)", "1.56 (unfinished)"], "moved_with_spin": false, "rise_in_the_cell's_pressure_from_start_to_top_GPa": 0.48}}, {"cell": 2, "solution_energy_eV": {"r²SCAN": 1.81, "PBEsol": 1.57, "RPBE": 1.76}, "barrier_eV": {"r²SCAN": 1.68, "PBEsol": 1.67, "RPBE": 1.61}, "top_over_the_element_eV": {"r²SCAN": 3.5, "PBEsol": 3.24, "RPBE": 3.37}, "end_over_start_eV": {"r²SCAN": 1.48, "PBEsol": 1.39, "RPBE": 1.39}, "log10_of_the_hop's_rate_per_s": {"100 °C": {"r²SCAN": -9.8, "PBEsol": -9.6, "RPBE": -8.8, "spread": 1.0}, "400 °C": {"r²SCAN": 0.5, "PBEsol": 0.7, "RPBE": 1.1, "spread": 0.6}}, "host_settled_by_eV": {"r²SCAN": 0.21}, "in_r²SCAN": {"start's_distance_from_the_void_Å": 3.3, "at_the_start": {"neighbours": {"W": {"count": 9, "shortest_Å": 2.53, "mean_Å": 2.74}}, "charge_e": -0.8, "volume_Å³": 16.8, "moment_μB": 0.0}, "host_atoms_displaced_over_1_Å_at_the_start": {"W": 1}, "rise_in_the_cell's_pressure_on_insertion_GPa": 3.61, "estimated_change_at_a_relaxed_volume_eV": {"solution_energy": -0.31, "barrier": -0.01}, "at_the_top": {"neighbours": {"N": {"count": 1, "shortest_Å": 2.08, "mean_Å": 2.08}, "W": {"count": 9, "shortest_Å": 2.44, "mean_Å": 2.88}}, "charge_e": -0.26, "volume_Å³": 16.0, "moment_μB": 0.0}, "moving_most_across_the_top": "the guest", "at_the_end": {"neighbours": {"N": {"count": 2, "shortest_Å": 2.11, "mean_Å": 2.3}, "W": {"count": 11, "shortest_Å": 2.6, "mean_Å": 2.95}}, "charge_e": -0.15, "volume_Å³": 14.8, "moment_μB": 0.0}, "jump_Å": 2.67, "neighbours_left_behind": 5, "other_atoms_that_moved_over_1_Å": ["N 1.3"], "band": [[0.0, 0.0], [0.1, 0.34], [0.1, 0.64], [0.5, 1.0], [0.8, 1.35], [1.2, 1.55], [1.5, 1.62], [1.8, 1.7], [2.0, 1.68], [2.5, 1.54], [2.7, 1.49]], "other_bands'_tops_eV": ["3.40", "5.22 (unfinished)", "8.00 (unfinished)"], "moved_with_spin": false, "rise_in_the_cell's_pressure_from_start_to_top_GPa": 0.1}}, {"cell": 3, "doubts": ["Some of these results are doubtful; see the notes after them."], "solution_energy_eV": {"PBEsol": -0.05, "RPBE": 0.21}, "barrier_eV": {"PBEsol": 4.17, "RPBE": 4.15}, "top_over_the_element_eV": {"PBEsol": 4.11, "RPBE": 4.36}, "end_over_start_eV": {"r²SCAN": 2.2, "PBEsol": 1.86, "RPBE": 2.14}, "log10_of_the_hop's_rate_per_s": {"100 °C": {"r²SCAN": -46.4, "PBEsol": -43.4, "RPBE": -43.2, "spread": 3.2}, "400 °C": {"r²SCAN": -19.7, "PBEsol": -18.0, "RPBE": -17.9, "spread": 1.8}}, "host_settled_by_eV": {"r²SCAN": 0.7}, "in_r²SCAN": {"start's_distance_from_the_void_Å": 1.0, "at_the_start": {"neighbours": {"N": {"count": 2, "shortest_Å": 2.26, "mean_Å": 2.39}, "W": {"count": 9, "shortest_Å": 2.69, "mean_Å": 2.97}}, "charge_e": -0.15, "volume_Å³": 16.5, "moment_μB": 0.0, "atoms_near": "N -0.02 2.16 0.67; N 0.87 0.26 -2.34; W -1.07 -2.40 -0.56; W 1.77 2.06 -0.22; W -1.30 -0.97 2.22; W 1.41 -1.59 -1.87; W 1.34 -2.36 1.10; W -2.96 -0.36 0.00; N 0.01 0.51 3.03; W 3.07 -0.05 0.37; N -0.71 -2.79 1.42; W -1.56 2.93 -0.33; W -1.16 2.04 2.43; N -2.98 1.57 -0.46; W -0.79 -0.58 -3.43"}, "host_atoms_displaced_over_1_Å_at_the_start": {"N": 4, "W": 3}, "rise_in_the_cell's_pressure_on_insertion_GPa": 1.89, "estimated_change_at_a_relaxed_volume_eV": {"solution_energy": -0.02, "barrier": -0.08}, "at_the_top": {"neighbours": {"W": {"count": 9, "shortest_Å": 2.44, "mean_Å": 2.8}}, "charge_e": -0.7, "volume_Å³": 17.8, "moment_μB": 0.0}, "moving_most_across_the_top": "the guest", "at_the_end": {"neighbours": {"W": {"count": 11, "shortest_Å": 2.65, "mean_Å": 2.94}}, "charge_e": -0.45, "volume_Å³": 17.2, "moment_μB": 0.0}, "jump_Å": 3.14, "neighbours_left_behind": 7, "other_atoms_that_moved_over_1_Å": ["W 2.5", "W 1.6", "N 1.3", "W 1.2"], "band": [[0.0, 0.0], [0.8, 1.39], [1.6, 3.83], [2.5, 4.54], [3.2, 3.86], [3.3, 1.04], [3.4, 0.43], [3.1, 0.36], [3.2, -0.06], [3.1, 1.04], [3.1, 2.36]], "band's_warnings": ["neb_end_point"], "other_bands'_tops_eV": ["4.58", "4.58", "4.59"], "moved_with_spin": false, "rise_in_the_cell's_pressure_from_start_to_top_GPa": 1.4}, "notes_on_the_results": {"doubts": ["The host settled by 0.7 eV around this guest, so its cell is no longer quite the one that other guests met."]}}, {"cell": 3, "barrier_eV": {"PBEsol": 2.21, "RPBE": 1.98}, "end_over_start_eV": {"PBEsol": 2.01, "RPBE": 1.74}, "log10_of_the_hop's_rate_per_s": {"100 °C": {"r²SCAN": -15.1, "PBEsol": -16.9, "RPBE": -13.9, "spread": 3.0}, "400 °C": {"r²SCAN": -2.4, "PBEsol": -3.4, "RPBE": -1.7, "spread": 1.7}}, "in_r²SCAN": {"start's_distance_from_the_void_Å": 0.6, "at_the_start": {"neighbours": {"W": {"count": 13, "shortest_Å": 2.6, "mean_Å": 2.96}}, "charge_e": -0.51, "volume_Å³": 15.6, "moment_μB": 0.0}, "host_atoms_displaced_over_1_Å_at_the_start": {"N": 2}, "rise_in_the_cell's_pressure_on_insertion_GPa": 1.34, "estimated_change_at_a_relaxed_volume_eV": {"solution_energy": -0.03, "barrier": -0.06}, "at_the_top": {"neighbours": {"N": {"count": 1, "shortest_Å": 2.48, "mean_Å": 2.48}, "W": {"count": 9, "shortest_Å": 2.52, "mean_Å": 2.88}}, "charge_e": -0.37, "volume_Å³": 16.7, "moment_μB": 0.0}, "moving_most_across_the_top": "the guest", "at_the_end": {"neighbours": {"W": {"count": 10, "shortest_Å": 2.57, "mean_Å": 2.89}}, "charge_e": -0.59, "volume_Å³": 17.3, "moment_μB": 0.0}, "jump_Å": 2.99, "neighbours_left_behind": 9, "other_atoms_that_moved_over_1_Å": ["W 1.5", "N 1.2"], "band": [[0.0, 0.0], [0.7, 0.69], [0.4, 1.11], [0.6, 1.32], [0.7, 1.11], [2.3, 2.05], [3.0, 1.78]], "other_bands'_tops_eV": ["3.20", "3.36 (unfinished)", "4.11 (unfinished)", "4.46 (unfinished)"], "moved_with_spin": false, "rise_in_the_cell's_pressure_from_start_to_top_GPa": 1.03}}], "run_times": ["a search for paths on the learned potential PET-MAD-S 1.6 (101 atoms): 4,915 s on 16 vCPUs (AMD EPYC).", "r²SCAN relaxations and elastic bands in our DFT code, for a guest in a void, 14 runs (101 atoms): 27 to 122 s each on one H100.", "searches for saddles and their ends with a learned potential, and not DFT, 8 runs (101 atoms): 28 to 143 s each on one shared H100.", "searches for lower electronic states, and single points in r²SCAN, PBEsol and RPBE, in our DFT code, 5 runs (100 to 101 atoms): 641 to 3,601 s each on 16 vCPUs (AMD EPYC 9755, Intel Xeon, Intel Xeon 6975P-C).", "r²SCAN relaxations and elastic bands in our DFT code, for a guest in a void, 3 runs (101 atoms): 665 to 3,041 s each on 16 vCPUs (AMD EPYC, AMD EPYC 9755, Intel Xeon).", "a search for paths on the learned potential PET-MAD-S 1.6, 3 runs (101 atoms): 1,995 to 2,053 s each on 4 vCPUs (AMD EPYC).", "searches for lower electronic states, and single points in r²SCAN, PBEsol and RPBE, in our DFT code, 4 runs (100 to 101 atoms): 29 to 97 s each on one H100.", "r²SCAN relaxation of an element's crystal in our DFT code (1 atoms): 8 s on 8 vCPUs (AMD EPYC).", "PBEsol relaxation of an element's crystal in our DFT code (1 atoms): 6 s on 8 vCPUs (AMD EPYC).", "RPBE relaxation of an element's crystal in our DFT code (1 atoms): 7 s on 8 vCPUs (AMD EPYC).", "searches for lower electronic states, and single points in r²SCAN, PBEsol and RPBE, in our DFT code, 3 runs (100 atoms): 28 to 32 s each on one H200."]}